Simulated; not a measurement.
{"formula": "RaCrF6", "space_group": "C2/m", "property": "orbital make-up of the electronic states", "method": {"name": "r²SCAN+U (U = 1 eV on Cr), with Löwdin's projections of the states", "program": "our DFT code", "known_error": "In our tests on eleven compounds of Cr to Ni, VASP's U, which acts on other orbitals than our DFT code's, gave the d states 1 to 9 points more of the valence edge, in one made the lowest empty state another band's, and moved the d states' centre up by up to 0.4 eV and the anion's p down by up to 0.6 in the five where those were compared, while another choice of orbitals often changes a share by 10 to 60% of itself."}, "notes": ["Our DFT code projects the states on free atoms' orbitals, made orthogonal by Löwdin's method, and our own script averages over energy, so counts and shares are approximate.", "A shell's centre is the mean energy of the middle 80% of its filled states, over all its element's atoms, and its marks are the means around their 10% and 90% points. Its count includes its share of the bonds, so a formally empty shell has one too.", "What a shell has below the lowest energy that is counted, as in the 2s bands of N, O and F, is left out, so its count can be short.", "Energies are from the valence-band top, and states are counted down to −12 eV. A shell may have gaps between its marks, so its centre is a mean and needn't be a level. Weight in a distant band can pull a mark far out, and the centre too.", "The U lowers the filled states of the shell that it acts on and raises the empty ones, so these figures depend on its size.", "The shares of the highest filled and the lowest empty state are means over any states that are degenerate with them. Those within 0.3 eV can differ, since a flatter band nearby can outweigh that state.", "The rest of the states lies in shells that aren't named, such as most elements' outer s, or in no orbital, as between the atoms. Most metals' empty p shells aren't projected on, so their neighbours' counts and shares take in part of that weight.", "The empty d shell of Ra is projected on for the shares, and not for the counts.", "The d shell of Ra is wide enough to take in part of the neighbours' states, so its weight in the filled states can be too high.", "The values leave out spin–orbit coupling.", "The remaining notes are on the crystal's structure and ground state.", "Nearly all the compounds of Ra from which the hull is built are copies of like elements' compounds, so a missing competing phase is likelier than usual.", "In our tests on five chlorides and bromides, the gap in r²SCAN with a U was up to 1.5 eV too narrow. We have tested no fluoride, whose gap may be several eV too narrow.", "r²SCAN+U can choose the wrong magnetic order, or give one to a crystal that really has none.", "With a U, an order of the d orbitals can distort a crystal far more than it really does."], "caution": "The crystal's structure or ground state is in some doubt; see the notes after the results.", "values": {"filled_shells": {"Cr 3d": {"electrons_per_atom": 3.6, "centre_eV": -3.32, "lower_mark_eV": -5.0, "upper_mark_eV": -0.1}, "F 2p": {"electrons_per_atom": 5.6, "centre_eV": -2.99, "lower_mark_eV": -4.7, "upper_mark_eV": -1.7}}, "shares_within_0.3_eV_of_the_valence_band_top_percent": {"Cr 3d": 54, "F 2p": 41, "Ra 6d": 1, "the rest": 4}, "shares_within_0.3_eV_of_the_conduction_band_bottom_percent": {"Cr 3d": 70, "F 2p": 25, "Ra 6d": 1, "the rest": 4}, "shares_of_the_highest_filled_state_percent": {"Cr 3d": 51, "F 2p": 46, "Ra 6d": 1, "the rest": 2}, "shares_of_the_lowest_empty_state_percent": {"Cr 3d": 72, "F 2p": 22, "Ra 6d": 2, "the rest": 4}, "other_spins_edge_below_the_valence_band_top_eV": 1.27, "other_spins_edge_above_the_conduction_band_bottom_eV": 1.49, "top_and_bottom_have_opposite_spins": false}, "structure": {"cell": {"a": 6.558, "b": 7.557, "c": 4.868, "beta": 102.45}, "sites": [["Ra", "2a", 0, 0, 0], ["Cr", "2d", 0, 0.5, 0.5], ["F", "4i", 0.2341, 0, 0.5771], ["F", "8j", 0.0913, 0.3325, 0.7642]], "relaxed_in": "r²SCAN+U (U = 1 eV on Cr)", "starting_structure": "a guess, made by putting other elements into another crystal's structure, with its cell estimated from like compounds, by learned potentials and a fit to DFT's volumes"}, "ground_state": {"method": "r²SCAN+U", "program": "our DFT code", "energy_above_hull_meV_per_atom": 0, "magnetic_order": "ferromagnetic", "kind_of_order_is_decided_in_this_method": false}, "notes_on_the_results": {"notes": ["The remaining notes are on the crystal's structure and ground state.", "The crystal's relaxation began in space group R-3m with 8 atoms in the primitive cell, and didn't keep that symmetry.", "The magnetic order is undecided, since the lowest states are too close to rank with confidence.", "The gap depends on the order: in r²SCAN+U and on the same k-points, another state, with opposed spins and no net moment, has a gap that is 0.09 eV wider.", "The electrons with a U may settle in several states, and this is the lowest that a search found in this cell."]}, "run_times": {"this_property": ["Our DFT code, r²SCAN+U single point with density of states, 2 runs (8 atoms, 150 k-points, 12×12×12 k-mesh for the density of states, spin-polarised): 35 to 49 s each on 16 vCPUs (Intel Xeon).", "Of these, the runs added for the analysis of the shells (methods run: r²SCAN+U) used 13 vCPU-minutes.", "Of these, the runs added for the analysis of the band edges (methods run: r²SCAN+U) used 9.3 vCPU-minutes.", "A calculation may also rest on runs that weren't added for it."]}}